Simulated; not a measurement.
{"step": "the O vacancy + H₂ → 2 H on its cations", "site": "a vacancy of O", "place": "2.3 Å into the ZnO from interface 1, ZnO(11-20) under amorphous Al₂O₃", "stack": "amorphous Al₂O₃ on ZnO(11-20)", "series": ["the reactions of one O vacancy (at O110, a vacancy of O) in a stack of amorphous Al₂O₃ on ZnO(11-20), by the reagent", "the step the O vacancy + H₂ → 2 H on its cations, at the O vacancy of ZnO in a stack of amorphous Al₂O₃ on ZnO(11-20), by its depth at interface 1, ZnO(11-20) under amorphous Al₂O₃"], "model": "The clean cell has 253 atoms and is 11.2 × 10.4 Å in the plane. It repeats 13 Å of ZnO and 12 Å of amorphous Al₂O₃, with no vacuum. The periodic stack has 13 Å of ZnO(11-20), at its own lattice, and 12 Å of amorphous Al₂O₃, with two abrupt interfaces and no hydrogen. The glass was melted and quenched between the crystal's faces, with springs to keep the crystal whole, on the learned potential NEP89, and then annealed on the learned potential PET-MAD, while a restraint kept the layers from polarising along the normal. This one was chosen from 8 that r²SCAN relaxed, by their energies, gaps, built-in fields and odd coordinations. r²SCAN aged it by keeping whichever of 210 local disturbances lowered it without ordering the glass further, and relaxed its atoms and its period. One that lowered it by 0.3 eV, at rough settings, wasn't kept. It is one model of many possible local structures. The disorder of so small a cell leaves a built-in field of about 0.7 V/nm in the film, in HSE06, which shifts its levels with depth.", "method": "Plane-wave PAW DFT in our DFT code, with waves that fade out about a cutoff of 510 eV and end at 561, the one k-point (¼, ¼, ¼) and 0.01 eV of Gaussian smearing. A model of springs sketched routes for this step, with its possible partners and the sides from which they meet. A learned potential followed those, and proposed 3 routes. The meta-GGA r²SCAN took a single point at each one's top, and relaxed the ends of each, with all atoms free in a fixed lattice. It ran a climbing-image nudged elastic band of five inner images on 3 of them, and the one with about the lowest top is given, with a preference for the named bonds and for low ends. The screened hybrid HSE06 then relaxed that route's ends and band again. The values in the double range-separated hybrid HISS are single points on HSE06's structures. The values in r²SCAN+rVV10 and the GGA RPBE are single points on r²SCAN's structures. The periodic images of each stage's fitted dipole are removed by this study's own model of layered dielectrics. Every functional's start, top and end were solved with a search for lower electronic states. This is one step at one site of one model, and another mechanism can be lower. The energies have no vibrations, tunnelling or temperature.", "known_errors": "Against 10 measured activation energies of H₂'s reaction with dangling bonds and of the H's loss, with zero-point terms, HSE06 was 0.35 eV off on average (16% of their size). That missed our marks, but beat predicting no change between like cases. The others' mean misses were: HISS 0.36 eV (17%), r²SCAN 0.39 eV (18%). At the Si and Ge of a channel, its barriers counted from H₂ in the gas were on average 0.33 eV too low (21%), and its energies to free an H atom 0.48 eV too high (18%). Some of the measured barriers count from H₂ dissolved in the oxide, which could move that first error by 0.1 eV (6%) either way. Those are all in Si, SiGe, SiC or SiO₂, and no other material's, passivant's or step's energy was checked. In 162 cases drawn at random, a wider search from another seed found a top over 0.1 eV lower in r²SCAN for 11, by up to 1.05 eV (65% of its barrier). In 124 cases, VASP's r²SCAN barrier on the same structures differed by 0.01 eV on average (0.9%). A site alone was relaxed once from the clean stack's structure, with no search for lower forms. ", "notes": ["In HSE06 the path passes a well of at least 0.30 eV, so it is more than one step, and only one of its tops was climbed.", "In r²SCAN the path passes a well of at least 0.28 eV, so it is more than one step, and only one of its tops was climbed."], "conventions": "The reaction energy is the end's less the start's. Each is this route's own local minimum, with the reactants or the products side by side, and their lowest form can lie well under it. Atoms keep their numbers in the clean stack, but for added ones and the site's own H, which follow those, and z runs across the layers. Each near atom is given in one periodic image, so a bond may cross the cell's edge. An IAO charge is an atom's charge in our DFT code's intrinsic atomic orbitals.", "bonds_in_HSE06": {"broken": ["Zn47–Zn53", "Zn53–Zn61", "H254–H255"], "formed": ["Zn47–H255", "Zn52–H254", "Zn53–H255", "Zn61–H254"]}, "barrier_eV": {"HSE06": 0.27, "HISS": 0.28, "r²SCAN": 0.23, "r²SCAN+rVV10": 0.23, "RPBE": 0.34}, "reverse_barrier_eV": {"HSE06": 1.46, "HISS": 1.67, "r²SCAN": 1.37, "r²SCAN+rVV10": 1.35, "RPBE": 1.19}, "reaction_energy_eV": {"HSE06": -1.19, "HISS": -1.39, "r²SCAN": -1.14, "r²SCAN+rVV10": -1.12, "RPBE": -0.85}, "eV over the neutral site alone and H₂ in the gas": {"start": {"HSE06": 1.84, "HISS": 1.83, "r²SCAN": 1.72, "r²SCAN+rVV10": 1.61, "RPBE": 2.31}, "top": {"HSE06": 2.11, "HISS": 2.12, "r²SCAN": 1.95, "r²SCAN+rVV10": 1.84, "RPBE": 2.65}, "end": {"HSE06": 0.65, "HISS": 0.44, "r²SCAN": 0.58, "r²SCAN+rVV10": 0.49, "RPBE": 1.46}}, "agreement_of_the_functionals": {"spread_of_the_barrier": "0.11 eV, or 41% of HSE06's barrier", "all_give_the_reaction_energy_one_sign": true}, "paths": {"HSE06": {"distance_along_it_angstrom": [0.0, 1.63, 3.03, 4.21, 5.69, 6.88, 8.36], "uncorrected_energy_eV": [0.0, 0.27, -1.18, -0.96, -1.12, -0.88, -1.19], "lengths_angstrom": {"Zn47–Zn53": [2.83, 2.76, 3.29, 3.35, 3.49, 3.35, 3.33], "Zn47–H254": [2.79, 2.59, 2.58, 2.71, 3.0, 2.88, 2.47], "Zn47–H255": [2.2, 1.95, 1.74, 1.69, 1.65, 1.66, 1.77], "Zn52–H254": [2.05, 1.72, 1.59, 1.6, 1.63, 1.6, 1.62], "Zn53–Zn61": [2.67, 3.4, 3.43, 3.27, 3.17, 3.2, 3.27], "Zn53–H255": [3.08, 2.16, 1.69, 1.75, 2.47, 1.83, 1.7], "Zn61–H254": [2.54, 2.32, 1.95, 1.8, 2.4, 1.93, 1.84], "H254–H255": [0.76, 0.97, 2.17, 2.03, 2.04, 1.99, 2.17]}}, "r²SCAN": {"distance_along_it_angstrom": [0.0, 1.63, 3.01, 4.15, 5.49, 6.28, 7.69], "uncorrected_energy_eV": [0.0, 0.23, -1.11, -0.98, -0.95, -0.83, -1.14], "lengths_angstrom": {"Zn47–Zn53": [2.79, 2.72, 3.27, 3.34, 3.44, 3.34, 3.32], "Zn47–H254": [2.77, 2.57, 2.63, 2.58, 3.03, 2.87, 2.43], "Zn47–H255": [2.18, 1.93, 1.72, 1.69, 1.63, 1.65, 1.75], "Zn52–H254": [2.03, 1.71, 1.58, 1.59, 1.62, 1.59, 1.61], "Zn53–Zn61": [2.62, 3.39, 3.45, 3.24, 2.97, 3.07, 3.24], "Zn53–H255": [3.04, 2.16, 1.68, 1.73, 2.23, 1.84, 1.68], "Zn61–H254": [2.52, 2.32, 2.03, 1.75, 2.1, 1.83, 1.8], "H254–H255": [0.77, 0.96, 2.23, 2.06, 2.0, 1.99, 2.16]}}}, "hydrogen's_vibrations_in_r²SCAN": {"moving_atoms_with_all_others_held": ["H254", "H255"], "harmonic_modes_per_cm": {"start": [444, 632, 650, 752, 894, 3812], "top": ["402i", 599, 872, 1055, 1333, 1471], "end": [549, 619, 884, 961, 1507, 1689], "H₂ in the gas": [4437]}, "zero_point_energy_to_add_eV": {"barrier": {"H": -0.115, "D": -0.081}, "top_over_H₂_in_the_gas": {"H": 0.06, "D": 0.04}, "reverse_barrier": {"H": -0.054, "D": -0.039}, "reaction_energy": {"H": -0.061, "D": -0.043}}}, "rates": {"about": "Estimates as (kT/h) exp(−barrier/kT), with any zero-point term above, and with no entropy or tunnelling. They are for atoms that already lie as at that end, so the supply of a reactant isn't in them. A barrier under 0.15 eV has none, nor has a path with no top between its ends, or an end that is held or that lies over a dip. The isotope ratio is from the harmonic partition functions of the modes above. An error of 0.1 eV is a factor of 18 at 125 °C, and of 6 at 400 °C.", "forward at 125 °C": {"log10_per_second": {"HSE06": 11.0, "HISS": 10.8, "RPBE": 10.1}, "spread_in_decades": 0.9, "rate_over_that_with_D_for_every_moving_H": 3.5}, "forward at 400 °C": {"log10_per_second": {"HSE06": 12.0, "HISS": 11.9, "RPBE": 11.5}, "spread_in_decades": 0.5, "rate_over_that_with_D_for_every_moving_H": 2.4}, "reverse at 125 °C": {"log10_per_second": {"HSE06": -4.9, "HISS": -7.5, "r²SCAN": -3.7, "r²SCAN+rVV10": -3.5, "RPBE": -1.5}, "spread_in_decades": 6.0, "rate_over_that_with_D_for_every_moving_H": 1.8}, "reverse at 400 °C": {"log10_per_second": {"HSE06": 2.6, "HISS": 1.0, "r²SCAN": 3.3, "r²SCAN+rVV10": 3.4, "RPBE": 4.6}, "spread_in_decades": 3.6, "rate_over_that_with_D_for_every_moving_H": 1.6}}, "electrons_in_HSE06": {"gap of ZnO, eV": 2.52, "start": {"iao_charges": {"H254": -0.1, "H255": -0.09, "Zn47": 1.12, "Zn52": 1.46, "Zn53": 1.05, "Zn61": 1.19}, "localised orbitals over the valence edge of ZnO": [{"eV": 1.18, "spin": "both", "filling": 1.0, "largest_shares": {"Zn53": 0.18, "Zn47": 0.15, "Zn61": 0.14, "H255": 0.07}}]}, "top": {"iao_charges": {"H254": -0.36, "H255": -0.23, "Zn47": 1.2, "Zn52": 1.44, "Zn53": 1.07, "Zn61": 1.51}, "localised orbitals over the valence edge of ZnO": [{"eV": 1.93, "spin": "both", "filling": 1.0, "largest_shares": {"Zn53": 0.16, "H254": 0.16, "H255": 0.14, "Zn47": 0.12}}]}, "end": {"iao_charges": {"H254": -0.62, "H255": -0.64, "Zn47": 1.43, "Zn52": 1.39, "Zn53": 1.41, "Zn61": 1.48}, "localised orbitals over the valence edge of ZnO": [{"eV": 0.47, "spin": "both", "filling": 1.0, "largest_shares": {"H254": 0.25, "H255": 0.14, "Zn52": 0.07, "O96": 0.07}}]}}, "ends_in_HSE06": {"start": [{"atom": "H254", "bonds_angstrom": {"H255": 0.762}}, {"atom": "H255", "bonds_angstrom": {"H254": 0.762}}, {"atom": "Zn47", "bonds_angstrom": {"O66": 2.003, "O87": 2.016, "O83": 2.052, "Zn53": 2.832}, "bond_angles_degrees": [97.5, 99.1, 99.5, 104.5, 105.9, 145.7]}, {"atom": "Zn52", "bonds_angstrom": {"O105": 1.915, "O96": 1.955, "O203": 2.07}, "bond_angles_degrees": [116.1, 119.9, 124.0]}, {"atom": "Zn53", "bonds_angstrom": {"O81": 2.016, "O99": 2.057, "O196": 2.15, "Zn61": 2.672, "Zn47": 2.832}}, {"atom": "Zn61", "bonds_angstrom": {"O194": 1.984, "O250": 2.027, "O252": 2.066, "Zn53": 2.672}, "bond_angles_degrees": [83.1, 98.0, 98.4, 107.8, 118.5, 152.6]}], "end": [{"atom": "H254", "bonds_angstrom": {"Zn52": 1.617, "Zn61": 1.839}, "bond_angles_degrees": [126.2]}, {"atom": "H255", "bonds_angstrom": {"Zn53": 1.699, "Zn47": 1.772}, "bond_angles_degrees": [147.1]}, {"atom": "Zn47", "bonds_angstrom": {"H255": 1.772, "O66": 1.959, "O83": 1.97, "O87": 1.981}, "bond_angles_degrees": [91.9, 107.6, 107.7, 108.0, 109.3, 130.2]}, {"atom": "Zn52", "bonds_angstrom": {"H254": 1.617, "O105": 1.947, "O96": 1.985, "O203": 2.209}, "bond_angles_degrees": [83.6, 93.2, 108.1, 112.2, 120.8, 138.9]}, {"atom": "Zn53", "bonds_angstrom": {"H255": 1.699, "O81": 1.974, "O99": 1.995, "O196": 2.004}, "bond_angles_degrees": [88.9, 102.1, 107.0, 113.0, 113.8, 128.4]}, {"atom": "Zn61", "bonds_angstrom": {"H254": 1.839, "O194": 1.928, "O250": 1.956, "O252": 2.058}, "bond_angles_degrees": [78.1, 98.5, 101.5, 117.0, 126.3, 132.8]}]}, "near_atoms_in_HSE06_angstrom": {"start": {"H255": [-0.73, -0.55, -0.05], "H254": [-1.28, -1.06, 0.07], "Zn47": [-0.44, 1.1, -1.47], "Zn52": [0.31, -2.35, 0.03], "Zn53": [1.96, 0.96, 0.03], "Zn61": [-0.37, 0.95, 1.33], "O194": [0.66, -0.08, 2.68], "O83": [-2.38, 0.43, -1.65], "O96": [-0.61, -2.33, -1.69], "O250": [-2.33, 0.44, 1.53], "O105": [2.23, -2.33, -0.04], "O203": [-0.65, -2.38, 1.87], "Zn42": [-2.46, -1.56, -1.68], "O66": [0.3, 0.44, -3.21], "Zn60": [-2.48, -1.57, 1.7], "O252": [-0.57, 2.99, 1.59], "O81": [3.08, 0.41, -1.55], "O196": [3.11, 0.28, 1.7], "Zn55": [-3.4, 1.01, -0.05], "O87": [-0.59, 3.11, -1.66], "Zn51": [0.38, 3.68, -0.05], "Al133": [0.52, -1.78, 3.13], "O99": [2.23, 3.0, -0.01], "Zn37": [2.18, 1.02, -3.21], "O100": [-3.35, -2.19, 0.0], "O206": [-1.92, 0.6, 4.16], "O188": [1.87, -2.85, 2.72], "Al150": [-3.18, 0.99, 3.08], "Zn48": [-0.68, -4.31, -1.78], "Zn62": [-0.64, -4.36, 1.69], "O98": [0.3, -4.69, -0.08], "Zn54": [2.28, -4.35, 0.05], "Zn57": [3.29, 3.41, 1.58]}, "top, those over 0.1 Å from the start": {"H255": [0.0, 0.0, 0.0], "H254": [-0.64, -0.64, 0.34], "Zn47": [-0.39, 1.09, -1.57], "Zn52": [0.23, -2.09, 0.08], "Zn53": [1.92, 0.98, -0.08], "Zn61": [-0.73, 0.92, 2.05], "O250": [-2.52, 0.38, 1.54], "O203": [-0.69, -2.45, 1.97], "Zn60": [-2.46, -1.63, 1.62], "O252": [-0.59, 2.89, 1.65], "Zn51": [0.35, 3.57, -0.05], "O206": [-1.78, 0.73, 3.94], "Al150": [-3.31, 0.98, 3.12], "O98": [0.27, -4.83, -0.09]}, "end, those over 0.1 Å from the start": {"H255": [0.65, 1.07, -0.34], "H254": [-0.73, -0.5, 0.25], "Zn47": [-0.56, 1.08, -1.64], "Zn52": [0.21, -1.8, 0.06], "Zn53": [2.29, 1.03, 0.07], "Zn61": [-0.59, 0.76, 1.58], "O250": [-2.52, 0.41, 1.55], "O105": [2.11, -2.24, -0.02], "O203": [-0.71, -2.43, 1.97], "O252": [-0.55, 2.82, 1.57], "Zn51": [0.4, 3.57, -0.07], "O206": [-1.85, 0.62, 4.06], "Zn62": [-0.58, -4.35, 1.61], "O98": [0.29, -4.86, -0.1], "Zn54": [2.17, -4.27, 0.05]}}, "other_routes_in_r²SCAN": ["Its top lies 0.20 eV over the given one's.", "Its top lies 0.24 eV over the given one's."], "run_times": ["r²SCAN relaxation in our DFT code (253 atoms): 73 s on 16 vCPUs (AMD EPYC).", "r²SCAN single point with a search for lower states in our DFT code, 5 runs (252 to 254 atoms): 106 to 172 s each on 16 vCPUs (AMD EPYC).", "sketches of the reaction's routes from a model of springs: 5 s on 2 vCPUs (AMD EPYC).", "searches for saddles and their ends with a learned potential, and not DFT (254 atoms): 93 s on one shared H100.", "r²SCAN single point in our DFT code, 3 runs (254 atoms): 63 to 89 s each on 16 vCPUs (AMD EPYC 9755).", "r²SCAN relaxation of a reaction's end in our DFT code, 7 runs (252 to 254 atoms): 50 to 209 s each on 16 vCPUs (AMD EPYC, AMD EPYC 9755, AMD EPYC 9R45, Intel Xeon).", "r²SCAN elastic band in our DFT code, 3 runs (254 atoms): 758 to 849 s each on 16 vCPUs (AMD EPYC, Intel Xeon).", "HSE06 relaxation in our DFT code (253 atoms): 286 s on 16 vCPUs (AMD EPYC).", "HSE06 single point with a search for lower states in our DFT code (253 atoms): 45 s on one H200.", "HSE06 relaxation of a reaction's end in our DFT code, 3 runs (252 to 254 atoms): 242 to 736 s each on 16 vCPUs (AMD EPYC, Intel Xeon).", "HSE06 elastic band in our DFT code (254 atoms): 2,951 s on 32 vCPUs (AMD EPYC).", "HSE06 single point with a search for lower states in our DFT code, 4 runs (252 to 254 atoms): 607 to 978 s each on 32 vCPUs (AMD EPYC, Intel Xeon).", "HISS single point with a search for lower states in our DFT code, 4 runs (252 to 254 atoms): 645 to 1,069 s each on 32 vCPUs (AMD EPYC, Intel Xeon).", "HISS single point with a search for lower states in our DFT code (253 atoms): 56 s on one H200.", "RPBE single point with a search for lower states in our DFT code, 5 runs (252 to 254 atoms): 68 to 219 s each on 16 vCPUs (AMD EPYC, Intel Xeon).", "r²SCAN+rVV10 single point with a search for lower states in our DFT code, 5 runs (252 to 254 atoms): 158 to 243 s each on 16 vCPUs (AMD EPYC, Intel Xeon).", "r²SCAN displacements of hydrogen in our DFT code, 3 runs (254 atoms): 333 to 440 s each on 16 vCPUs (AMD EPYC, Intel Xeon)."]}